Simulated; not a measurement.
{"formula": "RbTl2Br3", "space_group": "Immm", "property": "Bader charges", "method": {"name": "r²SCAN+rVV10, with Bader's analysis of the density", "program": "our DFT code", "known_error": "In our tests on over 100 crystals, our DFT code's and VASP's mean charges of an element differed by 0.01 e in the median, and by about 0.3 e at most, in perchlorates, where our DFT code's match a calculation with all the electrons."}, "notes": ["A Bader charge is not an oxidation state: in a salt it's usually smaller, and in an alloy it also counts how the atoms share the space.", "Our own script averages the atoms' charges, and gives any maximum of the density on a bond between two like atoms of a non-metal or metalloid to those atoms.", "The values leave out spin–orbit coupling.", "The remaining notes are on the crystal's structure and ground state.", "Without spin–orbit coupling, the gap in r²SCAN+rVV10 of a halide of Tl or Pb is typically about 10% too narrow.", "With spin–orbit coupling a gap in r²SCAN+rVV10 is usually too narrow, so it needn't be nearer the real one than the gap without."], "values": {"mean_charges_e": {"Rb": 0.83, "Tl": 0.67, "Br": -0.72}, "mean_basin_volumes_Å3": {"Rb": 28.7, "Tl": 33.7, "Br": 42.2}}, "structure": {"cell": {"a": 4.723, "b": 6.674, "c": 14.18}, "sites": [["Rb", "2a", 0, 0, 0], ["Tl", "4i", 0, 0, 0.3341], ["Br", "2d", 0.5, 0, 0.5], ["Br", "4j", 0.5, 0, 0.1713]], "relaxed_in": "r²SCAN+rVV10", "starting_structure": "a calculated one from the Alexandria database"}, "ground_state": {"method": "r²SCAN+rVV10", "program": "our DFT code", "energy_above_hull_meV_per_atom": 25, "magnetic_order": "none"}, "run_times": {"this_property": ["Our DFT code, r²SCAN+rVV10 single point with Bader charges (6 atoms, 200 k-points): 30 s on 4 vCPUs (Intel Xeon)."]}}